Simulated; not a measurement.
{"formula": "YAl3", "space_group": "P6_3/mmc", "property": "optical response and colour of a metal", "method": {"name": "r²SCAN", "program": "dft", "known_error": "In our tests on 21 metals, its reflectance near 633 nm missed the measured one by 4 percentage points in the median, but by 19 to 28 in copper, TiN and AuAl₂, and in an earlier test by 38 in VN."}, "notes": ["The spectrum is that of independent particles, without local fields or spin–orbit coupling. The free electrons' damping isn't calculated, but taken as 0.1 eV. The transitions between bands are smeared by 0.1 eV, and their lifetimes, which would smooth peaks and dips, are left out.", "A reflectance is a flat surface's at normal incidence, and the colour is that of its mirror reflection in daylight. They and ε are means over polarisations. The film is free-standing and has that mean ε, and the sunlight is AM1.5G. The sphere is far smaller than the wavelength, and a value for a range is a mean over photon energy. The dip is the lowest clear local minimum from 390 to 750 nm, and its place is only rough.", "The lowest plasmon is taken as the first energy at which ε₁ rises through zero with an ε₂ under 2, or under 5 if that zero is sharp. The strongest peak of energy loss can lie far higher. Over 8 eV ε₁ often grazes zero, so the plasmon can be many eV wide, and another zero could have counted. Its energy hasn't been tested against measurement."], "structure": {"cell": {"a": 6.287, "c": 4.589}, "sites": [["Y", "2c", "1/3", "2/3", 0.25], ["Al", "6h", 0.8553, 0.7106, 0.25]], "relaxed_in": "r²SCAN", "starting_structure": "a calculated one from the Materials Project"}, "values": {"unscreened_plasma_energy_of_free_electrons_eV": 4.44, "least_unscreened_plasma_energy_over_polarisations_eV": 3.6, "polarisation_of_plasmon_and_onset": "along c", "lowest_plasmon_eV": 14.62, "interband_onset_eV": null, "reflectance_percent": {"450 nm": 63, "550 nm": 60, "633 nm": 57, "650 nm": 57}, "permittivity_at_633_nm": {"ε1": 6.1, "ε2": 29}, "dip_in_reflectance": {"wavelength_nm": 720, "reflectance_percent": 55}, "interband_ε2": {"0.5 eV": 48, "0.75 eV": 26, "1 eV": 29, "1.25 eV": 34, "1.5 eV": 30, "2 eV": 28, "3 eV": 20, "5 eV": 7.0}, "colour_CIELAB": {"L*": 81, "a*": -1, "b*": -3, "C*": 3}, "sunlight_absorbed_by_an_opaque_piece_percent": 39, "daylight_through_a_10_nm_film_percent": 14, "width_of_hyperbolic_range_eV": 0.0, "absorption_of_a_small_sphere_in_water_um2_per_um3": {"400 to 700 nm": 9.5, "700 to 1350 nm": 4.3}, "mean_interband_ε2_from_800_to_2500_nm": 31}, "ground_state": {"method": "r²SCAN", "program": "dft", "energy_above_hull_meV_per_atom": 0, "magnetic_order": "none"}, "notes_on_the_results": {"notes": ["The free electrons' plasma energy is 4.44 eV (3.6 across c and 5.8 along c). The plasmon is given for light polarised along c, where the crystal conducts best. That polarisation's ε₁ first rises through zero at 1.27 eV, but with an ε₂ of 26 that is too damped to count as a plasmon. The lowest zero that is sharp, or has little loss, is the plasmon at 14.62 eV.", "Up to 8 eV, the mean ε₂ of the transitions between bands has a local peak of 35 at 1.2 eV. For light polarised along c, the ε₂ of the transitions between bands is already over 1 at 0.3 eV, the lowest energy that is looked at, so no onset is given. A clear window, in which it stays under 1 just above the plasmon, is looked for only where the plasmon lies under 5 eV.", "At 633 nm, depending on the polarisation, it reflects 56% across c and 58% along c, a contrast of 2 points.", "The absorption of a small sphere of it in water has no strong, clear peak between 0.5 and 5 eV, but rises to 60 μm² per μm³ by 5 eV. The sphere's plasmon needs ε₁ near −3.5 and a small ε₂.", "From 0.63 eV to 1.26 eV, ε₁ is negative for one polarisation and positive for another, and that is the widest of several such stretches. But to count as hyperbolic it has to be larger in size than ε₂ in both, and no such range is 0.05 eV wide. Within that stretch it comes nearest at 0.96 eV, where ε is 19 + 35i across c and −15 + 20i along c."]}, "run_times": {"this_property": ["r²SCAN single point with independent-particle optics (8 atoms, 490 k-points, 56 empty bands): 16 min on 4 vCPUs (Intel Xeon)."]}}